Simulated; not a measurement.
{"formula": "Sr3Ga2P4", "space_group": "C2/c", "property": "point defect", "of": {"defect": "P vacancy", "site": ["P", "8f", 0.1581, 0.0817, 0.5757]}, "method": {"name": "DD-RSH-CAM supercell at one k-point, with the atoms held where r²SCAN left them after a search in PBEsol, and corrected for its size", "program": "VASP 6.6.1, with our DFT code for the band gap and the permittivities, and pydefect 0.10.1 for the correction", "known_error": "Seven anion vacancies' levels were 0.2 eV from measured ones on average."}, "notes": ["The remaining notes are on the crystal's structure and ground state.", "The gap in r²SCAN is typically 20 to 30% too narrow, by our tests."], "caution": "Some of these results are doubtful; see the notes after them.", "structure": {"cell": {"a": 13.201, "b": 10.219, "c": 6.661, "beta": 90.41}, "sites": [["Sr", "4e", 0, 0.1003, 0.25], ["Sr", "8f", 0.1235, 0.3712, 0.5393], ["Ga", "8f", 0.2037, 0.1205, 0.9174], ["P", "8f", 0.1194, 0.3231, 0.0224], ["P", "8f", 0.1581, 0.0817, 0.5757]], "relaxed_in": "r²SCAN", "starting_structure": "a calculated one from the Materials Project"}, "values": {"host_band_gap_eV": 1.94, "stable_charges": [3, 2, 1, 0, -1], "further_charges_may_be_stable": true, "transition_levels": [{"charges": "+3/+2", "above_valence_band_eV": 0.2, "below_conduction_band_eV": 1.74}, {"charges": "+2/+1", "above_valence_band_eV": 0.28, "below_conduction_band_eV": 1.67}, {"charges": "+1/0", "above_valence_band_eV": 1.07, "below_conduction_band_eV": 0.87}, {"charges": "0/-1", "above_valence_band_eV": 1.16, "below_conduction_band_eV": 0.79}]}, "ground_state": {"method": "r²SCAN", "program": "our DFT code", "energy_above_hull_meV_per_atom": 0, "magnetic_order": "none"}, "notes_on_the_results": {"notes": ["Charges from +3 to −1 were calculated, in a supercell of 54 atoms whose images lie 10.2 Å apart. There, at one mean-value k-point, away from Γ, VASP relaxed 14 defect structures with PBEsol, and then, with r²SCAN, the best at each charge that the defect held. A relaxation stops, often at its first step in the second functional, once it is predicted to gain under 4 meV more in the first or 8 meV in the second, and that gain is counted. One that runs out of steps may have up to 50 meV left. The size correction (after Kumagai and Oba) uses a static permittivity of 14.8 to 18.5 by axis. Of two sites it is on the one that is lowest at a charge of +3, by 0.34 eV in PBEsol. Its other charges were started only there, and on another site its levels may differ.", "VASP then ran DD-RSH-CAM on five of the defect's structures and on the perfect cell, with the atoms held. Those are the states that were stable in r²SCAN or might become so, and the hybrid hasn't tested any other charge. The valence-band top is the perfect cell's highest level, moved by r²SCAN's step from its k-point to the true top, and the gap of 1.9 eV is DD-RSH-CAM's by our DFT code. DD-RSH-CAM's share of exact exchange falls from 100% at short range to 12% at long range, which is the inverse of the crystal's electronic permittivity, and is half way between at 0.4 Å.", "As the Fermi level rises through the gap, the defect's charge goes from +3 to +2, then +1, then 0, then −1. (+3/+2) lies 0.20 eV above the valence-band top and 1.74 eV below the conduction-band bottom. (+2/+1) lies 0.28 eV above the valence-band top and 1.67 eV below the conduction-band bottom. (+1/0) lies 1.07 eV above the valence-band top and 0.87 eV below the conduction-band bottom. (0/−1) lies 1.16 eV above the valence-band top and 0.79 eV below the conduction-band bottom.", "Counting from the valence-band top, the study from r²SCAN's energies, in HSE06's gap of 1.8 eV, has (+3/+2) at 0.10 eV; (+2/+1) at 0.19 eV; (+1/0) at 0.90 eV; (0/−1) at 1.03 eV. That puts (+3/+2) 1.67 eV, (+2/+1) 1.58 eV, (+1/0) 0.88 eV and (0/−1) 0.75 eV below HSE06's conduction-band bottom.", "At a charge of +3, its 2 nearest Ga (at first 2.39 Å away) move about 0.5 Å outwards. At a charge of +2, with one unpaired electron and 44% of the atoms' spin on one Ga and one P, its 2 nearest Ga (at first 2.39 Å away) move by 0.1 to 0.4 Å outwards. At a charge of +1, its 2 nearest Ga (at first 2.39 Å away) move about 0.15 Å inwards. At a charge of 0, with one unpaired electron and 48% of the atoms' spin on two Ga, its 2 nearest Ga (at first 2.39 Å away) move about 0.2 Å inwards. At a charge of −1, its 2 nearest Ga (at first 2.39 Å away) move about 0.25 Å inwards.", "That near the valence-band top, and at so high a charge, (+3/+2) and (+2/+1) may not lie in the gap at all, given the error of the correction for the cell's size.", "The study in r²SCAN has these doubts, which the hybrid hasn't tested. With the Fermi level at the conduction-band bottom, Ga on P's site and a distant vacancy of Ga together cost 0.8 eV less, so there this vacancy may turn into such a pair.", "The charges +2 and 0 are stable by 0.04 eV at most, which is within this method's error, so they may not all be stable.", "The remaining notes are on the crystal's structure and ground state.", "Learned potentials relaxed some other structures of this formula and put them higher, and DFT didn't calculate them, so one may still be lower."]}, "run_times": {"this_property": ["Our DFT code, r²SCAN DFPT permittivity and Born charges with their ground state (18 atoms, 32 k-points, further k-points of its own for the field's response): 2.0 min on 16 vCPUs (AMD EPYC).", "Our DFT code, RPA@r²SCAN dielectric matrix at one q-point with its ground state (18 atoms, 2 k-points, 1,874 empty bands, 150 eV screening cutoff): 79 s on 16 vCPUs (AMD EPYC).", "Our DFT code, DD-RSH-CAM single point (18 atoms, 36 k-points): 64 s on 32 vCPUs (AMD EPYC).", "Our DFT code, DD-RSH-CAM's screened stand-in single point with band energies (18 atoms, 36 k-points, bands at 4 k-points): 3.6 min on 32 vCPUs (AMD EPYC).", "Our DFT code, r²SCAN single point (18 atoms, 24 k-points): 11 s on 4 vCPUs (AMD EPYC).", "Our DFT code, HSE06 single point with band energies (18 atoms, 36 k-points, bands at 4 k-points): 2.8 min on 32 vCPUs (AMD EPYC).", "Our DFT code, r²SCAN single point with band energies (18 atoms, 50 k-points, bands at 4 k-points): 15 s on 4 vCPUs (AMD EPYC).", "Our DFT code, r²SCAN DFPT Γ-point phonons, permittivity and Born charges with their ground state (18 atoms, 32 k-points, further k-points of its own for the field's response): 2.4 min on 16 vCPUs (AMD EPYC).", "pydefect, finite-size charge corrections, 19 runs: 2 to 3 s each on 4 vCPUs, summing to 42 s.", "Its runs, timed or not, include those on the perfect crystal, and the semilocal search for the defect's structures."]}}